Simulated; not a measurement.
{"formula": "Ag3InF6", "space_group": "P2_1/c", "property": "Bader charges", "method": {"name": "r²SCAN, with Bader's analysis of the density", "program": "our DFT code", "known_error": "In our tests on over 100 crystals, our DFT code's and VASP's mean charges of an element differed by 0.01 e in the median, and by about 0.3 e at most, in perchlorates, where our DFT code's match a calculation with all the electrons."}, "notes": ["A Bader charge is not an oxidation state: in a salt it's usually smaller, and in an alloy it also counts how the atoms share the space.", "Our own script averages the atoms' charges, and gives any maximum of the density on a bond between two like atoms of a non-metal or metalloid to those atoms.", "The remaining notes are on the crystal's structure and ground state.", "r²SCAN puts Cu's and Ag's filled d levels too high, so such a compound's gap is typically 1 to 2 eV too narrow, and can close."], "caution": "The crystal's structure or ground state is in some doubt; see the notes after the results.", "values": {"mean_charges_e": {"Ag": 0.79, "In": 2.17, "F": -0.76}, "mean_basin_volumes_Å3": {"Ag": 18.7, "In": 11.0, "F": 13.5}}, "structure": {"cell": {"a": 5.768, "b": 6.269, "c": 9.578, "beta": 121.28}, "sites": [["Ag", "2a", 0, 0, 0], ["Ag", "4e", 0.2039, 0.0736, 0.7455], ["In", "2d", 0.5, 0, 0.5], ["F", "4e", 0.1541, 0.1692, 0.4496], ["F", "4e", 0.257, 0.7286, 0.4148], ["F", "4e", 0.4115, 0.0748, 0.2653]], "relaxed_in": "r²SCAN", "starting_structure": "a calculated one from the Materials Project"}, "ground_state": {"method": "r²SCAN", "program": "our DFT code", "energy_above_hull_meV_per_atom": 13, "magnetic_order": "none"}, "notes_on_the_results": {"notes": ["The remaining notes are on the crystal's structure and ground state.", "Learned potentials relaxed some other structures of this formula and put them higher, and DFT didn't calculate them, so one may still be lower."]}, "run_times": {"this_property": ["Our DFT code, r²SCAN single point with Bader charges (20 atoms, 120 k-points): 12 s on 16 vCPUs (AMD EPYC)."]}}